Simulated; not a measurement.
{"formula": "TlPaS3", "space_group": "R-3", "property": "spin–orbit splittings at the band edges", "method": {"name": "r²SCAN with spin–orbit coupling", "program": "dft", "known_error": "In our tests on 11 semiconductors with no atom heavier than tellurium, r²SCAN's split-off energies were typically 5% under the measured ones (in Carrier and Wei, arXiv:cond-mat/0403409), while its gaps are usually too narrow, and its spin splittings have had only one test against measurement (Sakano et al., arXiv:1205.3005)."}, "notes": ["The bands, and so the gap, were made self-consistent with spin–orbit coupling, with no atom moved.", "The crystal has an inversion, which with time reversal keeps every level twofold, so no band's spins are split.", "Coordinates of k are in the reciprocal axes of the conventional cell.", "The remaining notes are on the crystal's structure and ground state.", "Few compounds of Pa have been made, so a missing competing phase is likelier than usual.", "Without spin–orbit coupling, a narrow gap in r²SCAN+rVV10 of a compound of Sb, Te, Hg or Tl can be too wide as well as too narrow.", "With spin–orbit coupling a gap in r²SCAN+rVV10 is usually too narrow, so it needn't be nearer the real one than the gap without."], "structure": {"cell": {"a": 7.067, "c": 20.502}, "sites": [["Tl", "6c", 0, 0, 0.1357], ["Pa", "6c", 0, 0, 0.3367], ["S", "18f", 0.0064, 0.3999, 0.9262]], "relaxed_in": "r²SCAN+rVV10", "starting_structure": "a calculated one from the Open Quantum Materials Database"}, "values": {"r²SCAN_gap_without_the_coupling_eV": 1.2, "r²SCAN_gap_with_the_coupling_eV": 1.04, "valence_top_at": "zone-boundary point k = (0, 0, 1.5)", "conduction_bottom_at": "zone-boundary point k = (0, 0, 1.5)", "valence_spin_splitting_meV": 0, "valence_spin_splitting_coefficient_α_eV_Å": 0, "conduction_spin_splitting_meV": 0, "conduction_spin_splitting_coefficient_α_eV_Å": 0}, "ground_state": {"method": "r²SCAN+rVV10", "program": "dft", "energy_above_hull_meV_per_atom": 0, "magnetic_order": "none"}, "notes_on_the_results": {"notes": ["Without the coupling, neither edge is a threefold level that lies clear of the other bands, so no split-off energy is given."]}, "run_times": {"this_property": ["r²SCAN single point, 2 runs (10 atoms): 15 s (50 k-points) and 17 s (162 k-points) on 4 vCPUs (Intel Xeon).", "r²SCAN single point with band energies, 2 runs (10 atoms, 50 k-points): 10 s (bands at 7 k-points) and 19 s (bands at 36 k-points) on 4 vCPUs (Intel Xeon).", "r²SCAN+SOC single point with band energies (10 atoms, 50 k-points, with a search for the band edges over many further k-points): 18 s on 16 vCPUs (Intel Xeon).", "Together these used 8.9 vCPU-minutes."]}}